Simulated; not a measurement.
{"formula": "GaCrCl2F", "space_group": "P4/mmm", "property": "relaxed structure and formation energy", "method": {"name": "r²SCAN+U (U = 1 eV on Cr)", "program": "dft", "known_error": "On oxides and halides with a U in our tests, it missed measured formation enthalpies by 0.03 eV per atom and volumes by 1% on average. Its competing phases and elements may have used any of our builds. Put on one zero, their energies agreed within 0.13 meV per atom in nine of ten, but about one magnetic run in fifty ended in another state."}, "notes": ["A learned potential took the relaxation's first steps, and DFT finished it. No distortion of lower symmetry was looked for, except any that an order of spins or orbitals brings, so the crystal may be unstable against one.", "The hull is built from a list of measured and predicted phases of these elements, in the same method. Most of those were relaxed by a learned potential and then loosely by DFT, which in a few left the potential's cell as it was.", "The energies of the metals with a U, and of O₂, F₂ and Cl₂, each have a shift that is fitted to measured formation enthalpies.", "In our tests on fluorides of Cr and Co, the method favoured the metal's higher valence by about 0.2 eV per metal atom, which bears on the energy above the hull.", "Our list of phases has no other structure of this formula, so none was compared.", "Its gap is called direct or indirect in the zone of the magnetic cell, which is twice as large as the crystal's primitive cell and folds its bands.", "In our tests on five chlorides and bromides, the gap in r²SCAN with a U was up to 1.5 eV too narrow. We have tested no fluoride, whose gap may be several eV too narrow.", "r²SCAN+U can choose the wrong magnetic order, or give one to a crystal that really has none."], "caution": "Some of these results are doubtful; see the notes after them.", "values": {"formation_energy_eV_per_atom": -1.477, "energy_above_hull_meV_per_atom": 115, "band_gap_eV": 0.74, "gap_is_direct": false, "least_direct_gap_eV": 1.86, "density_g_per_cm3": 3.44, "volume_Å3_per_atom": 20.45, "magnetic_order": "antiferromagnetic", "kind_of_order_is_decided_in_this_method": false, "net_moment_μB_per_formula_unit": 0.0, "dimensions_of_bonding": 3, "is_polar": false, "nearest_neighbours_Å": {"Cr–F": 1.94, "Cr–Cl": 2.57, "Ga–Cl": 3.22}, "neighbours": {"Ga": "8 Cl at 3.22 Å [GaCl₈ cube]", "Cr": "2 F at 1.94 Å (180° apart) and 4 Cl at 2.57 Å [CrF₂Cl₄ octahedron]", "Cl": "2 Cr at 2.57 Å (180° apart) and 4 Ga at 3.22 Å", "F": "2 Cr at 1.94 Å (180° apart)"}, "shortest_distances_of_other_pairs_Å": {"Ga–Ga": 3.88, "Cr–Cr": 3.88}, "lowest_mixture_of_other_formulas": [{"formula": "CrCl2", "space_group": "Cmc2_1", "share_of_atoms": 0.4, "formation_energy_eV_per_atom": -1.352, "structure_is_by_analogy": true}, {"formula": "CrF3", "space_group": "R-3c", "share_of_atoms": 0.267, "formation_energy_eV_per_atom": -3.044, "structure_is_from": "the Materials Project"}, {"formula": "GaCl2", "space_group": "C2/m", "share_of_atoms": 0.2, "formation_energy_eV_per_atom": -1.199, "structure_is_by_analogy": true}, {"formula": "Ga", "share_of_atoms": 0.133}], "energy_above_that_mixture_meV_per_atom": 115}, "structure": {"cell": {"a": 5.131, "c": 3.884}, "sites": [["Ga", "1a", 0, 0, 0], ["Cr", "1d", 0.5, 0.5, 0.5], ["Cl", "2e", 0, 0.5, 0.5], ["F", "1c", 0.5, 0.5, 0]], "relaxed_in": "r²SCAN+U (U = 1 eV on Cr)", "before_relaxation": {"source": "a calculated one from the Alexandria database", "space_group": "P4/mmm", "cell": {"a": 5.197, "c": 3.974}, "sites": [["Ga", "1a", 0, 0, 0], ["Cr", "1d", 0.5, 0.5, 0.5], ["Cl", "2e", 0, 0.5, 0.5], ["F", "1c", 0.5, 0.5, 0]]}}, "notes_on_the_results": {"notes": ["Through its 8 Cl, Ga shares faces with 2 Ga, edges with 4 Ga and 8 Cr, and corners with 8 Ga. Through its 4 Cl and 2 F, Cr shares edges with 8 Ga, and corners with 6 Cr (Cr–F/Cl–Cr 180°).", "The formation energy is relative to α-Ga, Cr's fitted energy, Cl₂'s fitted energy and F₂'s fitted energy.", "The CrCl₂ in the mixture lies 4 meV per atom below a measured form, which is in space group Pnnm (COD 2310476).", "The GaCl₂ in the mixture lies 32 meV per atom below a measured form, which is in space group Pnna (COD 2107309).", "The magnetic order is in doubt, since the runs that ranked the orders may have filled the orbitals differently.", "In its magnetic order, a distortion strains the crystal by up to 0.8%, which is averaged out in the structure that is given.", "Occupations of the d shells' natural orbitals, out of 1 for each spin, with U = 1 eV on Cr: Cr, majority 0.99 × 3, 0.97, 0.19 and minority 0.13, 0.10, 0.05 × 2, 0.03.", "The electrons with a U may settle in several states, and this is the lowest that a search found in this cell."]}, "run_times": {"relaxation_and_ground_state": ["The learned potential PET-OMat, first guess at the structure, which DFT may not use (5 atoms): 9 s on 4 vCPUs (Intel Xeon).", "r²SCAN+U single point, 14 runs (spin-polarised): from 6 s (5 atoms, 96 k-points) to 23 s (10 atoms, 192 k-points, light settings) on 4 vCPUs (Intel Xeon), summing to 2.6 min.", "r²SCAN+U search for the lowest filling of the orbitals, 2 runs (spin-polarised, light settings): 6 s (5 atoms, 36 k-points) and 9 s (10 atoms, 3×3×3 k-mesh) on 4 vCPUs (Intel Xeon).", "r²SCAN+U relaxation (5 atoms, 350 k-points, spin-polarised, 5 steps): 27 s on 4 vCPUs (Intel Xeon).", "r²SCAN+U relaxation, 4 runs (spin-polarised): from 9 s (10 atoms, 90 k-points, 6 steps) to 14 s (5 atoms, 1,024 k-points, 4 steps) on 16 vCPUs, summing to 50 s.", "r²SCAN+U single point with band energies, 3 runs (10 atoms, 512 k-points, spin-polarised): from 11 s (bands at 27 k-points) to 21 s (bands at 134 k-points) on 16 vCPUs (Intel Xeon), summing to 47 s.", "Together these used 40 vCPU-minutes."]}}